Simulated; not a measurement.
{"formula": "Cs4PbBr6", "space_group": "R-3c", "property": "relaxed structure and ground state", "method": {"name": "r²SCAN", "program": "dft", "spin_orbit_shift_from": {"band gap": "r²SCAN+SOC", "formation energy": "r²SCAN+SOC"}, "in_general": "The crystal is relaxed with density functional theory in a plane-wave PAW code, using r²SCAN, a meta-GGA functional, with spin. DFT starts from a learned potential's guess (PET-MAD or PET-OMat) where that lies near the starting structure, and from the starting structure too where the guess goes far. A few collinear magnetic orders are tried wherever a moment survives, and the relaxation keeps the starting symmetry unless such an order lowers it. All this is at 0 K, for perfectly ordered crystals, without zero-point energy, spin–orbit coupling, a Hubbard U or long-range dispersion forces."}, "values": {"volume_Å3_per_atom": 43.77, "density_g_per_cm3": 4.2, "formation_energy_eV_per_atom": -1.807, "cohesive_energy_eV_per_atom": 3.04, "band_gap_eV": 4.29, "least_direct_gap_eV": 4.29, "formation_energy_with_spin_orbit_eV_per_atom": -1.78, "band_gap_with_spin_orbit_eV": 3.49, "magnetic_order": "none"}, "structure": {"cell": {"a": 13.834, "c": 17.432}, "sites": [["Cs", "6a", 0, 0, 0.25], ["Cs", "18e", 0.3759, 0, 0.25], ["Pb", "6b", 0, 0, 0], ["Br", "36f", 0.0288, 0.1922, 0.3987]], "relaxed_in": "r²SCAN", "starting_structure": "a measured one from the Crystallography Open Database", "before_relaxation": {"space_group": "R-3c", "cell": {"a": 13.722, "c": 17.299}, "sites": [["Cs", "6a", 0, 0, 0.25], ["Cs", "18e", 0.3751, 0, 0.25], ["Pb", "6b", 0, 0, 0], ["Br", "36f", 0.029, 0.1926, 0.3985]]}}, "measured": ["Measured at an unlisted temperature: a = 13.722 Å and c = 17.299 Å (Chemistry of Materials, 2017; COD 4002857). The relaxed volume is 2.4% larger. In the measured cell, the relaxed fractional coordinates put every atom within 0.02 Å of its measured place."], "notes_on_the_results": {"notes": ["Relaxed Cs₄PbBr₆: space group R-3c, 22 atoms in the primitive cell, 43.77 Å³ per atom, 4.20 g/cm³", "Neighbours: Cs1 has 6 Br at 3.59 Å [distorted CsBr₆ trigonal prism]. Cs2 has 8 Br at 3.72 to 3.84 Å. Pb has 6 Br at 3.05 Å [PbBr₆ octahedron]. Br has 1 Pb at 3.05 Å and 5 Cs at 3.59 to 3.84 Å.", "Formation energy: −1.807 eV per atom, from bcc Cs (space group Im-3m), fcc Pb (space group Fm-3m) and solid Br₂ (space group Cmce).", "Magnetism: no moments survive from a start with parallel spins.", "Band gap (r²SCAN): 4.29 eV, direct, at Γ. The valence bands are as high at the zone-boundary point k = (0, 0, 1.5), to within 0.01 eV. Here k is in the reciprocal axes of the conventional cell.", "Band gap in r²SCAN, with spin–orbit coupling: 3.49 eV, against 4.29 eV without it. With it the gap is direct, or nearly so.", "In r²SCAN the coupling raises the formation energy by 0.027 eV per atom, to −1.780."]}, "run_times": {"this_calculation": ["The learned potential PET-MAD, first guess at the structure, which DFT may not use (22 atoms): 13 s on 4 vCPUs (AMD EPYC).", "r²SCAN single point (22 atoms, 3×3×3 k-mesh, spin-polarised): 7 s on 16 vCPUs (AMD EPYC).", "r²SCAN single point (22 atoms, 2×2×2 k-mesh): 9 s on 4 vCPUs (Intel Xeon).", "r²SCAN relaxation, 2 runs (22 atoms): 6 s (3×3×3 k-mesh, 4 steps) and 11 s (54 k-points, 2 steps) on 16 vCPUs.", "r²SCAN single point with band energies, 2 runs (22 atoms, 3×3×3 k-mesh): 6 s (bands at 6 k-points) and 14 s (bands at 24 k-points) on 16 vCPUs.", "r²SCAN+SOC single point with band energies, 2 runs (22 atoms, 2×2×2 k-mesh): 18 s (with a search for the band edges over many further k-points) and 21 s (bands at 8 k-points) on 16 vCPUs.", "Together these used 24 vCPU-minutes."]}}